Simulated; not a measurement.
{"formula": "AgCuGaF6", "space_group": "C2/c", "property": "lattice thermal conductivity", "of": {"temperature_K": 300}, "method": {"name": "the phonons' Boltzmann equation with three-phonon, four-phonon and isotope scattering but none by spins, and wave-like tunnelling between branches, on forces from r²SCAN", "program": "The DFT code, phono3py 4.13 and FourPhonon 1.3, with our own scripts for the force constants", "known_error": "In our test of r²SCAN near 300 K on 7 crystals with such strongly damped phonons, it was typically a factor of 1.4 from the measured value, and mostly too low. None of those was a metal or a magnet, or held hydrogen."}, "notes": ["The crystal is taken as perfectly ordered, and any mixing of its elements on one kind of site, as in a solid solution, would usually lower the conductivity, and greatly if their masses differ widely.", "The conductivity is a mean over directions, for the perfect lattice as it is at 0 K, whether or not that survives to this temperature.", "The force constants were fitted to the forces in 40 randomly displaced supercells, with Born charges found by perturbation theory with PBEsol+U, on the crystal as relaxed in that, with a U of 7 eV on Cu.", "The forces are those of the antiferromagnetic state that was calculated, at 0 K. Heat that the spins carry is left out, and so is their scattering of phonons. That scattering would lower the lattice's part, above all where the spins are disordered. In our test at 300 K, MnF₂, MnO and MnTe, and NiO and Fe₂O₃ with a U, came out at 0.7 to 1.4 times their measured conductivities, but Cr₂O₃ at 3.4 times.", "The strongest bonds set the cubic forces' share, which says little of a loosely held atom.", "The carriers' medians are weighted by the heat that each mode carries, and that of the free path needn't be the product of the other two. These medians follow whichever modes still carry the heat, so more scattering can raise them.", "The carriers' speed along a direction is only its part that way, and the figures that name no direction are of the mean.", "Branches are counted from the lowest at each wavevector.", "The phonons' mesh has 350 wavevectors, and a listed mode's share of the heat is that of all its equivalent wavevectors together. The modes nearest Γ also stand for the longer waves that the mesh misses, so their shares, and those of the lowest frequencies, depend on the mesh. The four-phonon rates are sampled at random, so the lifetime and share of a mode that is scattered mostly that way can be far off.", "Tunnelling between branches is in the conductivity, and is left out of the shares of the heat and of the medians.", "An element's sites are numbered in the order in which the structure lists them.", "The heat capacity and the diffusivity too are the vibrations' alone.", "Wavevectors q are in the reciprocal axes of the conventional cell.", "The remaining notes are on the crystal's structure and ground state.", "r²SCAN can choose the wrong magnetic order, or give one to a crystal that really has none."], "caution": "Some of these results are doubtful; see the notes after them.", "values": {"conductivity_W_per_m_K": 1.2, "conductivity_by_axis_W_per_m_K": {"a": 1.4, "b": 1.5, "c": 0.73}, "isotopically_pure_conductivity_W_per_m_K": 1.2, "conductivity_in_100_nm_grains_W_per_m_K": 1.1, "conductivity_by_axis_within_one_100_nm_grain_W_per_m_K": {"a": 1.3, "b": 1.4, "c": 0.68}, "frequency_below_which_heat_is_carried_in_100_nm_grains_cm-1": {"50%": 48, "90%": 210}, "percent_of_heat_by_the_lowest_three_branches_in_100_nm_grains": 50, "lattice_thermal_diffusivity_mm2_per_s": 0.46, "isochoric_heat_capacity_MJ_per_m3_K": 2.61, "heat_carriers": {"median_free_path_nm": 4.4, "median_speed_km_per_s": 1.6, "median_lifetime_ps": 2.9, "percent_of_heat_capacity_that_carries_half_the_heat": 2.0}, "heat_carriers_along_the_best_direction": {"median_speed_km_per_s": 1.3, "median_lifetime_ps": 2.7, "percent_of_heat_capacity_that_carries_half_the_heat": 1.3}, "heat_carriers_along_the_worst_direction": {"median_speed_km_per_s": 1.0, "median_lifetime_ps": 3.2, "percent_of_heat_capacity_that_carries_half_the_heat": 0.88}, "frequency_below_which_heat_is_carried_cm-1": {"50%": 44, "90%": 203}, "percent_of_heat_by_frequency_cm-1": {"0 to 50": 56, "50 to 100": 24, "100 to 150": 6, "150 to 200": 4, "200 to 250": 5, "250 to 300": 1, "over 300": 4}, "percent_of_heat_by_branch": {"1": 15, "2": 24, "3": 16, "4": 11, "5": 6, "6": 3, "7 to 54": 26}, "modes_that_carry_the_most_heat": [{"branch": 2, "at": "q = (1/7, 0, 0)", "equivalent_wavevectors": 2, "frequency_cm-1": 18, "speed_km_per_s": 2.1, "lifetime_ps": 33, "percent_of_heat": 3.7}, {"branch": 3, "at": "q = (0, 1/5, 0)", "equivalent_wavevectors": 2, "frequency_cm-1": 36, "speed_km_per_s": 4.5, "lifetime_ps": 7.3, "percent_of_heat": 3.3}, {"branch": 3, "at": "q = (1/7, 0, 0)", "equivalent_wavevectors": 2, "frequency_cm-1": 37, "speed_km_per_s": 4.0, "lifetime_ps": 4.9, "percent_of_heat": 2.1}, {"branch": 2, "at": "q = (0, 1/5, 1/5)", "equivalent_wavevectors": 4, "frequency_cm-1": 18, "speed_km_per_s": 2.1, "lifetime_ps": 12, "percent_of_heat": 1.9}, {"branch": 3, "at": "q = (0, 0, 1/5)", "equivalent_wavevectors": 2, "frequency_cm-1": 20, "speed_km_per_s": 2.9, "lifetime_ps": 10, "percent_of_heat": 1.6}, {"branch": 4, "at": "q = (1/7, 1/5, 0)", "equivalent_wavevectors": 4, "frequency_cm-1": 51, "speed_km_per_s": 3.2, "lifetime_ps": 3.4, "percent_of_heat": 1.4}, {"branch": 2, "at": "q = (1/7, 1/5, −1/5)", "equivalent_wavevectors": 4, "frequency_cm-1": 25, "speed_km_per_s": 2.1, "lifetime_ps": 8.4, "percent_of_heat": 1.4}, {"branch": 2, "at": "q = (1/7, 1/5, 0)", "equivalent_wavevectors": 4, "frequency_cm-1": 26, "speed_km_per_s": 2.3, "lifetime_ps": 5.8, "percent_of_heat": 1.3}], "heat_capacity_weighted_anharmonic_linewidth_percent_of_frequency": 6.1, "cubic_forces_at_classical_thermal_displacements_percent_of_harmonic": 22, "four_phonon_percent_of_heat_carrying_phonons_scattering": 17, "tunnelling_percent_of_conductivity": 33}, "structure": {"cell": {"a": 5.409, "b": 8.794, "c": 10.287, "beta": 91.47}, "sites": [["Ag", "4a", 0, 0, 0], ["Cu", "4e", 0, 0.3309, 0.25], ["Ga", "4e", 0, 0.6686, 0.25], ["F", "8f", 0.1244, 0.4998, 0.8519], ["F", "8f", 0.151, 0.193, 0.8623], ["F", "8f", 0.1947, 0.1785, 0.3428]], "relaxed_in": "r²SCAN", "starting_structure": "a calculated one from the Alexandria database"}, "ground_state": {"method": "r²SCAN", "program": "dft", "energy_above_hull_meV_per_atom": 34, "magnetic_order": "antiferromagnetic", "kind_of_order_is_decided_in_this_method": false}, "notes_on_the_results": {"notes": ["The conductivity would be 14% higher without four-phonon scattering, and unchanged in the relaxation-time approximation.", "Our own correction for the longest sound waves, which phono3py's mesh samples poorly, gives 8% of the conductivity.", "The grains' walls are taken to scatter every phonon. The conductivity in grains includes 0.40 W/(m K) of tunnelling, which was calculated again with the walls' scattering added to the modes' widths. The values by axis within one grain include tunnelling.", "Tunnelling isn't calculated again for the mean values without four-phonon scattering and with one isotope of each element, but is held at 0.40 W/(m K).", "By the fitted force constants, the lowest optical mode at Γ is 45 cm⁻¹, moving the atoms mostly along a, with 45% of its kinetic energy on F (16% on F3 and 15% on F1), 28% on Cu and 28% on Ga; and the lowest mode of the waves that double the cell, at q = (0, 0, 1/2), is 28 cm⁻¹, with 35% of its kinetic energy on F (12% on F2 and 12% on F1), 24% on Ag, 21% on Ga and 20% on Cu. Under 40 cm⁻¹ the fit can be off by tens of cm⁻¹, and can hide a weak instability. A mode can be low because its atoms are heavy, so these shares needn't show which atom is held most loosely.", "At 300 K its phonons are strongly damped. Heat then also shifts their frequencies, which is left out, and can change the value by a third or more.", "A separate calculation of its harmonic spectrum, by frozen waves, found no imaginary mode at its own wavevectors.", "The remaining notes are on the crystal's structure and ground state.", "The crystal's relaxation began in space group P-31c with 18 atoms in the primitive cell, and didn't keep that symmetry.", "The magnetic order is undecided, since the lowest states are too close to rank with confidence.", "The gap depends on the order: in r²SCAN and on the same k-points, another state, with a net moment of 1.0 μB per formula unit, has a gap that is 0.08 eV narrower.", "Against the structure on which the magnetic orders were first compared, the lowest one's relaxation strains the crystal by up to 4.0% and shifts atoms by up to 0.14 Å.", "Without a U, the gap in r²SCAN of a compound with moments on an open d shell can be several times too narrow."]}, "run_times": {"this_property": ["Drawing of randomly displaced supercells: 3 s on 4 vCPUs (Intel Xeon).", "r²SCAN single point, 44 runs (spin-polarised): from 50 s (108 atoms, 6 k-points) to 7.2 min (180 atoms, 9 k-points) on 16 vCPUs (AMD EPYC), summing to 85 min.", "PBEsol+U single point, 2 runs (36 atoms, 24 k-points, spin-polarised): 43 to 50 s each on 4 vCPUs (AMD EPYC).", "PBEsol+U single point, 2 runs (spin-polarised): 23 s (18 atoms, 180 k-points) and 64 s (36 atoms, 90 k-points) on 16 vCPUs (AMD EPYC).", "PBEsol+U search for the lowest filling of the orbitals (36 atoms, 6 k-points, spin-polarised, light settings): 97 s on 4 vCPUs (AMD EPYC).", "PBEsol+U relaxation (36 atoms, 24 k-points, spin-polarised, 7 steps): 49 s on 16 vCPUs (AMD EPYC).", "PBEsol+U single point with band energies, 2 runs (18 atoms, 180 k-points, spin-polarised): 28 s (bands at 48 k-points) and 43 s (bands at 95 k-points) on 16 vCPUs (AMD EPYC).", "PBEsol+U DFPT permittivity and Born charges with their ground state (18 atoms, 108 k-points, further k-points of its own for the field's response, spin-polarised): 99 s on 16 vCPUs (AMD EPYC).", "phono3py and FourPhonon, phonon Boltzmann transport with three-phonon scattering and randomly sampled four-phonon processes, after a fit of force constants to given forces (18 atoms, 350 three-phonon q-points): 4.5 min on 16 vCPUs (AMD EPYC).", "Together these used 26 vCPU-hours."]}}